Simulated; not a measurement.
{"subject": "A step of wet etching: the Si–C bond of Si(OH)F₂–CH₂SiH₃, attacked in water by H₂O₂ with F⁻, as an oxidant, with 3 further water molecules", "context": "The cluster is a free molecule that stands for one site of SiC or SiCO, with no lattice to hold it. The etchant is met in buffered HF with H₂O₂. Clusters and etchants are crossed systematically, so this needn't be a workable etch, and one step's rate isn't a film's etch rate.", "cluster_smiles": "O[Si:1](F)(F)[CH2:2][SiH3]", "etchant_smiles": "[OH:3][OH:4].[F-]", "numbered_atoms": "1 is the centre, 2 leaves it, and 3 or an atom like it attacks, and parts from 4. Protons on N, O, S and halogens are free to move, so the names are of the starting forms.", "total_charge": -1, "method": {"search": "A learned potential (OrbMol-v2), with a correction for the solvent that we fitted to DFT, searched at random for the complexes, intermediates and saddles, with protons passing directly or by way of the other molecules. It kept only paths on which the named etchant breaks the named bond, though a water may bind the centre too, and which leave the cluster's other bonds whole. So an attack by another of the molecules, on another bond or on a capping group may be faster. Most of that search ran on a quicker network that we taught to copy the potential, which then refined the lowest. All structures are closed shells, so no path by way of radicals, or of the solid's own electrons and holes, was searched.", "structures_and_vibrations": "B3LYP-D4 in PySCF, in a C-PCM continuum of water with SMD's radii (but at least 2 Å for metals), then converged the lowest candidates, followed each saddle downhill to both its ends by relaxations in short steps, and gave the vibrations, by differences of its forces. Its basis is def2-SVP on H to F, and def2-TZVP on heavier atoms without the main groups' f functions, with diffuse functions on N, chalcogens and halogens. Every structure, vibration and energy here is from DFT or beyond. ", "energies": "Final energies are single points by PySCF, in the def2-TZVPD basis with density fitting, in SMD's continuum of water at 25 °C, with SMD18's radii for Br and I and at least 2 Å for each metal. Elements past Kr have def2's scalar-relativistic core potentials, and there is no other relativity, no spin–orbit coupling and no counterpoise correction. The second continuum is C-PCM, with 1.2 times the van der Waals radii (1.32 Å for H, and at least 2.4 Å for metals) and no surface tensions. The values in a vacuum are on the same structures. There most ions with two or more negative charges don't bind their last electrons, which only the basis holds in. CCSD(T) is a composite estimate of its basis limit in a vacuum, with ωB97M-V's solvation energy added: Hartree–Fock in quadruple zeta, MP2's correlation extrapolated from triple and quadruple zeta (both by PySCF), and Psi4's DLPNO-CCSD(T) less its local MP2 in triple zeta, with its normal cut-offs, but for a tight one on pairs and looser ones on triples. The bases are jun-cc-pV(n+d)Z for H, B to F and Al to Cl, cc-pwCVnZ for the d block, and aug-cc-pwCVnZ less its highest diffuse shell for the heavier p block, with core potentials from Cu on. The d block's outer cores and the heavier p block's d shells are correlated, and other cores are frozen. On 14 small reactions of ours, the local approximation was 0.014 eV (0.6% of their mean size) from canonical CCSD(T) on average, and at most 0.04 eV (3%), and bound every complex a little too weakly.", "charges_and_bond_orders": "Charges, Wiberg's bond orders (both in intrinsic atomic orbitals) and frontier levels are ωB97M-V's in SMD. Atoms are numbered by their lines in that point's own structure, and angles are in degrees.", "free_energies": "A free energy adds to each method's energy the zero-point and thermal terms of a rigid rotor and harmonic oscillator, with Grimme's free-rotor entropy for soft modes, at 1 mol/L. Each state is the lowest arrangement that was found for it, with no symmetry number or entropy of conformers, so values are for one bond. Changes of conformer and of hydrogen bonds, the moves of protons away from an intermediate's centre or within the reactants' and products' complexes, and a metal's uptake of water are all taken to be fast.", "barriers_and_rates": "The barrier is the largest rise in free energy along the path, from the separate reactants, their complex, or any intermediate that is reached before that rise's top. B3LYP-D4, with estimated thermal terms, judges which minima off the path are so reached. But where such a minimum seemed deep enough to raise the barrier, and its way in lay within about 30 kJ/mol of that top, ωB97M-V at 25 °C settles it for all methods. Every method's barrier is along the path that is lowest by ωB97M-V, which needn't be its own lowest. Rates are Eyring's, with no tunnelling or recrossing. The continuum is that of pure water at 25 °C at every temperature, which is a rough stand-in for a hot or concentrated bath, and its own entropy is counted in the energy. Bringing molecules together costs a gas's entropy here, so a barrier from the separate reactants probably grows too fast with temperature, by roughly 15 kJ/mol in 100 K, and these rates give no reliable activation energy."}, "known_errors": "These calculations missed their check against measurements, in every method. On 31 measured rates of molecules in water, ωB97M-V's barriers are 13 kJ/mol (17%) off on average, which is over a hundredfold in rate. It orders 49 of 53 clearly different pairs of molecules' rates rightly, but its differences are about as far off as the measured ones are large. Against 19 etch rates of Si, Ge and their compounds, each taken as one site's barrier, it's 27 kJ/mol (30%) off, and orders only 16 of 21 clear pairs rightly, so it doesn't predict selectivities. Its 22 activation energies are 30 kJ/mol (51%) too low on average. No molecule tested an oxidation, fluoride's attack on Si, or any bond of Si or Ge but Si–O, and nothing tested HfO₂, ZrO₂, a low-k film or any III–V compound but AlN. In our oxidations by peroxides, ωB97M-V is on average 14 kJ/mol (about 12% of the barrier) above CCSD(T) at 100 highest saddles whose O–O is over 1.7 Å, by up to 49, but on average level with it at 292 shorter ones. So a barrier with a long O–O is probably too high, and its choice between two mechanisms with unlike O–O lengths is unreliable. The products' complex is the lowest oxidised form that was found, which may lie further steps beyond the last saddle. In our own tests, three new searches in place of the one, with an earlier and less thorough way of following them up, moved 102 barriers by 4 kJ/mol (6%) on average, 13 of them by over 10, and by at most 26. Converging and vibrating the structures again in a triple-zeta basis on every atom moved 21 smaller cases' barriers by 1.2 kJ/mol (1.4%) on average, and by at most 4. The forces leave out the grid's response. Adding it, on a finer grid, moved 34 structures' free energies by 0.3 kJ/mol on average (0.4% of a typical barrier), and by at most 3.", "separate_reactants": {"about": "The zero of every level is the cluster alone at 1 mol/L, and the etchant together with its waters at 1 mol/L, each in the continuum. That leaves out the coming together of F⁻ and H₂O₂ from a dilute bath, whose free energy is −6 kJ/mol by ωB97M-V at 1 mol/L, from three waters round each. The etchant's waters are arranged as in a further search, for forms with fewer hydrogen bonds, whose softer vibrations lower the free energy. ", "cluster": {"centre": "Si2", "centre's_charge": 1.97, "centre's_neighbours": [{"atoms": "Si2–C5", "group": "CH₂(Si), which leaves", "length_ang": 1.821, "bond_order": 0.82, "charge": -1.16}, {"atoms": "Si2–O1", "group": "OH", "length_ang": 1.62, "bond_order": 0.81, "charge": -0.9, "hydrogen_bonds_accepted": 0, "angle_from_the_leaving_atom": 112}, {"atoms": "Si2–F3", "group": "F", "length_ang": 1.612, "bond_order": 0.63, "charge": -0.58, "hydrogen_bonds_accepted": 0, "angle_from_the_leaving_atom": 111}, {"atoms": "Si2–F4", "group": "F", "length_ang": 1.612, "bond_order": 0.63, "charge": -0.58, "hydrogen_bonds_accepted": 0, "angle_from_the_leaving_atom": 111}], "highest_filled_eV": -11.476, "lowest_empty_eV": 0.779}, "etchant_with_its_waters": {"molecules": "H₂O₂ + F⁻ + 3 H₂O", "highest_filled_eV": -10.671, "imaginary_modes_counted_as_real_per_cm": ["10i"]}}, "mechanism": "oxidation in several steps", "lowest_path_found": [{"point": "the reactants' complex", "molecules": "Si₂CH₆OF₂ + H₂O₂ + F⁻ + 3 H₂O", "free_energy_at_25_C_kJ_per_mol": {"ωB97M-V": 26.5, "PBE0-D3(BJ)": 21.5, "r²SCAN-D4": 16.4, "LC-ωPBE-D3(BJ)": 31.2, "ωB97M-V in C-PCM": 17.9}, "energy_without_thermal_terms_by_ωB97M-V_kJ_per_mol": -51.0, "centre": "Si2", "centre's_charge": 1.95, "centre's_neighbours": [{"atoms": "Si2–C5", "group": "CH₂(Si), which leaves", "length_ang": 1.832, "bond_order": 0.79, "charge": -1.16}, {"atoms": "Si2–O1", "group": "OH", "length_ang": 1.608, "bond_order": 0.83, "charge": -0.93, "hydrogen_bonds_accepted": 1, "angle_from_the_leaving_atom": 117}, {"atoms": "Si2–F3", "group": "F", "length_ang": 1.616, "bond_order": 0.62, "charge": -0.59, "hydrogen_bonds_accepted": 0, "angle_from_the_leaving_atom": 108}, {"atoms": "Si2–F4", "group": "F", "length_ang": 1.615, "bond_order": 0.63, "charge": -0.58, "hydrogen_bonds_accepted": 0, "angle_from_the_leaving_atom": 111}]}, {"point": "saddle 1", "what": "Between the two ends of its descents, Si2–F9 forms.", "unstable_mode_per_cm": "153i", "that_mode_mostly_changes": ["Si2–F9"], "free_energy_at_25_C_kJ_per_mol": {"ωB97M-V": 37.3, "PBE0-D3(BJ)": 44.2, "r²SCAN-D4": 32.7, "LC-ωPBE-D3(BJ)": 48.5, "ωB97M-V in C-PCM": 35.8}, "energy_without_thermal_terms_by_ωB97M-V_kJ_per_mol": -46.3, "centre": "Si2", "centre's_charge": 1.91, "centre's_neighbours": [{"atoms": "Si2–C5", "group": "CH₂(Si), which leaves", "length_ang": 1.843, "bond_order": 0.8, "charge": -1.14}, {"atoms": "Si2–O1", "group": "OH", "length_ang": 1.638, "bond_order": 0.77, "charge": -0.89, "hydrogen_bonds_accepted": 1, "angle_from_the_leaving_atom": 123}, {"atoms": "Si2–F3", "group": "F", "length_ang": 1.646, "bond_order": 0.58, "charge": -0.62, "hydrogen_bonds_accepted": 0, "angle_from_the_leaving_atom": 103}, {"atoms": "Si2–F4", "group": "F", "length_ang": 1.62, "bond_order": 0.62, "charge": -0.58, "hydrogen_bonds_accepted": 0, "angle_from_the_leaving_atom": 116}, {"atoms": "Si2–F9", "group": "F", "length_ang": 2.335, "bond_order": 0.16, "charge": -0.64, "hydrogen_bonds_accepted": 3, "angle_from_the_leaving_atom": 83}]}, {"point": "intermediate 1", "what": "an adduct", "molecules": "Si₂CH₆OF₃⁻ + H₂O₂ + 3 H₂O", "free_energy_at_25_C_kJ_per_mol": {"ωB97M-V": 12.0, "PBE0-D3(BJ)": 16.0, "r²SCAN-D4": 6.7, "LC-ωPBE-D3(BJ)": 22.4, "ωB97M-V in C-PCM": 3.6}, "energy_without_thermal_terms_by_ωB97M-V_kJ_per_mol": -77.1, "centre": "Si2", "centre's_charge": 1.89, "centre's_neighbours": [{"atoms": "Si2–C5", "group": "CH₂(Si), which leaves", "length_ang": 1.869, "bond_order": 0.75, "charge": -1.12}, {"atoms": "Si2–O1", "group": "OH", "length_ang": 1.673, "bond_order": 0.71, "charge": -0.89, "hydrogen_bonds_accepted": 1, "angle_from_the_leaving_atom": 123}, {"atoms": "Si2–F3", "group": "F", "length_ang": 1.663, "bond_order": 0.58, "charge": -0.59, "hydrogen_bonds_accepted": 1, "angle_from_the_leaving_atom": 120}, {"atoms": "Si2–F4", "group": "F", "length_ang": 1.773, "bond_order": 0.44, "charge": -0.63, "hydrogen_bonds_accepted": 1, "angle_from_the_leaving_atom": 91}, {"atoms": "Si2–F9", "group": "F", "length_ang": 1.711, "bond_order": 0.49, "charge": -0.66, "hydrogen_bonds_accepted": 0, "angle_from_the_leaving_atom": 94}]}, {"point": "saddle 2", "what": "Between the two ends of its descents, Si2–O7 forms, H19 moves from O7 to O12, H21 moves from O10 to O1 and H25 moves from O12 to O10.", "unstable_mode_per_cm": "777i", "that_mode_mostly_changes": ["O12–H25", "O10–H25"], "free_energy_at_25_C_kJ_per_mol": {"ωB97M-V": 83.7, "PBE0-D3(BJ)": 85.3, "r²SCAN-D4": 65.1, "LC-ωPBE-D3(BJ)": 89.0, "ωB97M-V in C-PCM": 80.1}, "energy_without_thermal_terms_by_ωB97M-V_kJ_per_mol": 9.1, "centre": "Si2", "centre's_charge": 1.83, "centre's_neighbours": [{"atoms": "Si2–C5", "group": "CH₂(Si), which leaves", "length_ang": 1.924, "bond_order": 0.67, "charge": -1.1}, {"atoms": "Si2–O1", "group": "OH", "length_ang": 1.821, "bond_order": 0.5, "charge": -0.85, "hydrogen_bonds_accepted": 1, "angle_from_the_leaving_atom": 91}, {"atoms": "Si2–F3", "group": "F", "length_ang": 1.734, "bond_order": 0.48, "charge": -0.65, "hydrogen_bonds_accepted": 0, "angle_from_the_leaving_atom": 96}, {"atoms": "Si2–F4", "group": "F", "length_ang": 1.719, "bond_order": 0.49, "charge": -0.66, "hydrogen_bonds_accepted": 0, "angle_from_the_leaving_atom": 96}, {"atoms": "Si2–O7", "group": "O(O)", "length_ang": 1.874, "bond_order": 0.45, "charge": -0.52, "hydrogen_bonds_accepted": 1, "angle_from_the_leaving_atom": 87}, {"atoms": "Si2–F9", "group": "F", "length_ang": 1.756, "bond_order": 0.47, "charge": -0.62, "hydrogen_bonds_accepted": 1, "angle_from_the_leaving_atom": 174}], "other_changing_bonds": [{"atoms": "O1–H21", "length_ang": 1.389, "bond_order": 0.28}, {"atoms": "O7–H19", "length_ang": 1.533, "bond_order": 0.18}, {"atoms": "O10–H21", "length_ang": 1.082, "bond_order": 0.57}, {"atoms": "O10–H25", "length_ang": 1.191, "bond_order": 0.44}, {"atoms": "O12–H19", "length_ang": 1.026, "bond_order": 0.66}, {"atoms": "O12–H25", "length_ang": 1.227, "bond_order": 0.4}], "other_imaginary_modes_counted_as_real_per_cm": ["24i"]}, {"point": "intermediate 2", "what": "an adduct", "molecules": "Si₂CH₈O₃F₃⁻ + 3 H₂O", "free_energy_at_25_C_kJ_per_mol": {"ωB97M-V": 48.5, "PBE0-D3(BJ)": 60.8, "r²SCAN-D4": 41.4, "LC-ωPBE-D3(BJ)": 63.3, "ωB97M-V in C-PCM": 40.8}, "energy_without_thermal_terms_by_ωB97M-V_kJ_per_mol": -44.4, "centre": "Si2", "centre's_charge": 1.83, "centre's_neighbours": [{"atoms": "Si2–C5", "group": "CH₂(Si), which leaves", "length_ang": 1.914, "bond_order": 0.69, "charge": -1.1}, {"atoms": "Si2–O1", "group": "OH₂", "length_ang": 2.007, "bond_order": 0.35, "charge": -0.71, "hydrogen_bonds_accepted": 0, "angle_from_the_leaving_atom": 91}, {"atoms": "Si2–F3", "group": "F", "length_ang": 1.704, "bond_order": 0.51, "charge": -0.64, "hydrogen_bonds_accepted": 0, "angle_from_the_leaving_atom": 98}, {"atoms": "Si2–F4", "group": "F", "length_ang": 1.72, "bond_order": 0.49, "charge": -0.62, "hydrogen_bonds_accepted": 1, "angle_from_the_leaving_atom": 172}, {"atoms": "Si2–O7", "group": "O(O)", "length_ang": 1.833, "bond_order": 0.5, "charge": -0.54, "hydrogen_bonds_accepted": 1, "angle_from_the_leaving_atom": 88}, {"atoms": "Si2–F9", "group": "F", "length_ang": 1.699, "bond_order": 0.51, "charge": -0.65, "hydrogen_bonds_accepted": 0, "angle_from_the_leaving_atom": 94}]}, {"point": "saddle 3", "what": "Between the two ends of its descents, C5–O7 forms, Si2–C5 breaks, O7–O8 breaks and H13 moves from O1 to O8.", "unstable_mode_per_cm": "539i", "that_mode_mostly_changes": ["O7–O8", "C5–O7"], "free_energy_at_25_C_kJ_per_mol": {"ωB97M-V": 136.9, "PBE0-D3(BJ)": 131.9, "r²SCAN-D4": 88.7, "LC-ωPBE-D3(BJ)": 167.1, "ωB97M-V in C-PCM": 132.4}, "energy_without_thermal_terms_by_ωB97M-V_kJ_per_mol": 52.0, "centre": "Si2", "centre's_charge": 1.87, "centre's_neighbours": [{"atoms": "Si2–C5", "group": "CH₂(Si), which leaves", "length_ang": 2.013, "bond_order": 0.51, "charge": -1.02}, {"atoms": "Si2–O1", "group": "OH", "length_ang": 1.753, "bond_order": 0.58, "charge": -0.89, "hydrogen_bonds_accepted": 1, "angle_from_the_leaving_atom": 166}, {"atoms": "Si2–F3", "group": "F", "length_ang": 1.685, "bond_order": 0.53, "charge": -0.64, "hydrogen_bonds_accepted": 0, "angle_from_the_leaving_atom": 95}, {"atoms": "Si2–F4", "group": "F", "length_ang": 1.742, "bond_order": 0.46, "charge": -0.63, "hydrogen_bonds_accepted": 1, "angle_from_the_leaving_atom": 93}, {"atoms": "Si2–O7", "group": "O(O)", "length_ang": 1.766, "bond_order": 0.51, "charge": -0.49, "hydrogen_bonds_accepted": 0, "angle_from_the_leaving_atom": 73}, {"atoms": "Si2–F9", "group": "F", "length_ang": 1.766, "bond_order": 0.44, "charge": -0.63, "hydrogen_bonds_accepted": 1, "angle_from_the_leaving_atom": 91}], "other_changing_bonds": [{"atoms": "C5–O7", "length_ang": 2.246, "bond_order": 0.24}, {"atoms": "O7–O8", "length_ang": 1.708, "bond_order": 0.67}]}, {"point": "the products' complex", "molecules": "SiH₂O₂F₃⁻ + SiCH₆O + 3 H₂O", "free_energy_at_25_C_kJ_per_mol": {"ωB97M-V": -307.1, "PBE0-D3(BJ)": -299.6, "r²SCAN-D4": -309.3, "LC-ωPBE-D3(BJ)": -296.9, "ωB97M-V in C-PCM": -315.4}, "energy_without_thermal_terms_by_ωB97M-V_kJ_per_mol": -402.3, "centre": "Si2", "centre's_charge": 1.99, "centre's_neighbours": [{"atoms": "Si2–C5", "group": "CH₂(O)(Si), which leaves", "length_ang": 4.444, "bond_order": 0, "charge": -0.42}, {"atoms": "Si2–O1", "group": "OH", "length_ang": 1.683, "bond_order": 0.67, "charge": -0.89, "hydrogen_bonds_accepted": 1}, {"atoms": "Si2–F3", "group": "F", "length_ang": 1.696, "bond_order": 0.5, "charge": -0.66, "hydrogen_bonds_accepted": 0}, {"atoms": "Si2–F4", "group": "F", "length_ang": 1.646, "bond_order": 0.59, "charge": -0.61, "hydrogen_bonds_accepted": 0}, {"atoms": "Si2–O8", "group": "OH", "length_ang": 1.665, "bond_order": 0.7, "charge": -0.91, "hydrogen_bonds_accepted": 1}, {"atoms": "Si2–F9", "group": "F", "length_ang": 1.716, "bond_order": 0.5, "charge": -0.66, "hydrogen_bonds_accepted": 0}]}], "barrier": {"at_25_C_kJ_per_mol": {"ωB97M-V": 136.9, "PBE0-D3(BJ)": 131.9, "r²SCAN-D4": 88.7, "LC-ωPBE-D3(BJ)": 167.1, "ωB97M-V in C-PCM": 132.4}, "range_over_the_methods_kJ_per_mol": 78.4, "that_range_as_percent_of_ωB97M-V's_barrier": 57, "by_ωB97M-V_it_runs": "from the separate reactants to saddle 3", "its_parts_by_ωB97M-V_kJ_per_mol": {"energy_in_a_vacuum": 21.0, "the_continuum": 31.0, "zero_point_energy": 12.0, "thermal_enthalpy": -9.5, "minus_T_times_entropy": 82.4}, "the_same_rise_by_the_structures'_B3LYP-D4_kJ_per_mol": 133.0}, "rates": [{"celsius": 25, "barrier_by_ωB97M-V_kJ_per_mol": 136.9, "log10_of_the_rate_per_second_with_1_mol_per_L_of_etchant_with_its_parts_together": {"ωB97M-V": -11.2, "PBE0-D3(BJ)": -10.3, "r²SCAN-D4": -2.8, "LC-ωPBE-D3(BJ)": -16.5, "ωB97M-V in C-PCM": -10.4}}, {"celsius": 80, "barrier_by_ωB97M-V_kJ_per_mol": 151.1, "log10_of_the_rate_per_second_with_1_mol_per_L_of_etchant_with_its_parts_together": {"ωB97M-V": -9.5, "PBE0-D3(BJ)": -8.7, "r²SCAN-D4": -2.3, "LC-ωPBE-D3(BJ)": -13.9, "ωB97M-V in C-PCM": -8.8}}], "another_path": {"mechanism": "oxidation in several steps", "points": ["the reactants' complex", {"point": "saddle 4", "what": "Between the two ends of its descents, Si2–O7 forms and H25 moves from O7 to F9.", "unstable_mode_per_cm": "109i", "that_mode_mostly_changes": ["Si2–O7"], "free_energy_at_25_C_kJ_per_mol": {"ωB97M-V": 52.1, "PBE0-D3(BJ)": 53.5, "r²SCAN-D4": 45.1, "LC-ωPBE-D3(BJ)": 58.7, "ωB97M-V in C-PCM": 43.1}, "energy_without_thermal_terms_by_ωB97M-V_kJ_per_mol": -20.4, "centre": "Si2", "centre's_charge": 1.89, "centre's_neighbours": [{"atoms": "Si2–C5", "group": "CH₂(Si), which leaves", "length_ang": 1.848, "bond_order": 0.78, "charge": -1.13}, {"atoms": "Si2–O1", "group": "OH", "length_ang": 1.626, "bond_order": 0.81, "charge": -0.92, "hydrogen_bonds_accepted": 0, "angle_from_the_leaving_atom": 124}, {"atoms": "Si2–F3", "group": "F", "length_ang": 1.67, "bond_order": 0.53, "charge": -0.6, "hydrogen_bonds_accepted": 1, "angle_from_the_leaving_atom": 99}, {"atoms": "Si2–F4", "group": "F", "length_ang": 1.625, "bond_order": 0.61, "charge": -0.59, "hydrogen_bonds_accepted": 0, "angle_from_the_leaving_atom": 117}, {"atoms": "Si2–O7", "group": "OH(O)", "length_ang": 2.249, "bond_order": 0.22, "charge": -0.42, "hydrogen_bonds_accepted": 0, "angle_from_the_leaving_atom": 82}], "other_changing_bonds": [{"atoms": "O7–H25", "length_ang": 1.065, "bond_order": 0.59}, {"atoms": "F9–H25", "length_ang": 1.346, "bond_order": 0.25}]}, {"point": "intermediate 3", "what": "an adduct", "molecules": "Si₂CH₇O₃F₂⁻ + HF + 3 H₂O", "free_energy_at_25_C_kJ_per_mol": {"ωB97M-V": 47.1, "PBE0-D3(BJ)": 46.7, "r²SCAN-D4": 39.3, "LC-ωPBE-D3(BJ)": 53.1, "ωB97M-V in C-PCM": 33.2}, "energy_without_thermal_terms_by_ωB97M-V_kJ_per_mol": -36.7, "centre": "Si2", "centre's_charge": 1.87, "centre's_neighbours": [{"atoms": "Si2–C5", "group": "CH₂(Si), which leaves", "length_ang": 1.876, "bond_order": 0.73, "charge": -1.12}, {"atoms": "Si2–O1", "group": "OH", "length_ang": 1.692, "bond_order": 0.66, "charge": -0.84, "hydrogen_bonds_accepted": 1, "angle_from_the_leaving_atom": 121}, {"atoms": "Si2–F3", "group": "F", "length_ang": 1.652, "bond_order": 0.59, "charge": -0.6, "hydrogen_bonds_accepted": 0, "angle_from_the_leaving_atom": 123}, {"atoms": "Si2–F4", "group": "F", "length_ang": 1.714, "bond_order": 0.49, "charge": -0.66, "hydrogen_bonds_accepted": 0, "angle_from_the_leaving_atom": 93}, {"atoms": "Si2–O8", "group": "O(O)", "length_ang": 1.811, "bond_order": 0.5, "charge": -0.55, "hydrogen_bonds_accepted": 1, "angle_from_the_leaving_atom": 88}]}, {"point": "saddle 5", "what": "Between the two ends of its descents, C5–O7 forms, Si2–C5 breaks, O7–O8 breaks and H20 moves from F9 to O8.", "unstable_mode_per_cm": "657i", "that_mode_mostly_changes": ["O8–H20", "F9–H20", "O7–O8"], "free_energy_at_25_C_kJ_per_mol": {"ωB97M-V": 143.0, "PBE0-D3(BJ)": 120.3, "r²SCAN-D4": 75.8, "LC-ωPBE-D3(BJ)": 169.4, "ωB97M-V in C-PCM": 130.3}, "energy_without_thermal_terms_by_ωB97M-V_kJ_per_mol": 76.7, "centre": "Si2", "centre's_charge": 1.92, "centre's_neighbours": [{"atoms": "Si2–C5", "group": "CH₂(Si), which leaves", "length_ang": 2.058, "bond_order": 0.46, "charge": -0.98}, {"atoms": "Si2–O1", "group": "OH", "length_ang": 1.644, "bond_order": 0.74, "charge": -0.91, "hydrogen_bonds_accepted": 1, "angle_from_the_leaving_atom": 95}, {"atoms": "Si2–F3", "group": "F", "length_ang": 1.639, "bond_order": 0.58, "charge": -0.6, "hydrogen_bonds_accepted": 0, "angle_from_the_leaving_atom": 91}, {"atoms": "Si2–F4", "group": "F", "length_ang": 1.682, "bond_order": 0.54, "charge": -0.61, "hydrogen_bonds_accepted": 0, "angle_from_the_leaving_atom": 165}, {"atoms": "Si2–O7", "group": "O(O)", "length_ang": 1.674, "bond_order": 0.66, "charge": -0.53, "hydrogen_bonds_accepted": 0, "angle_from_the_leaving_atom": 72}], "other_changing_bonds": [{"atoms": "C5–O7", "length_ang": 2.203, "bond_order": 0.28}, {"atoms": "O7–O8", "length_ang": 1.756, "bond_order": 0.63}, {"atoms": "O8–H20", "length_ang": 1.226, "bond_order": 0.4}, {"atoms": "F9–H20", "length_ang": 1.124, "bond_order": 0.42}]}, "the products' complex"], "barrier_at_25_C_kJ_per_mol": {"ωB97M-V": 143.0, "PBE0-D3(BJ)": 120.3, "r²SCAN-D4": 75.8, "LC-ωPBE-D3(BJ)": 169.4, "ωB97M-V in C-PCM": 130.3}}, "net_reaction": {"about": "That bond's reaction with the neutral reagent, between separate molecules in the continuum with no explicit water, each at 1 mol/L but for water, which is pure. The path's own products may differ from these, as by taking up water. Against eight measured equilibria, ωB97M-V's net reactions are 28 kJ/mol (109%) too favourable for the four in which HF replaces a borate's OH, and 6 (47%) off on average for the rest.", "smiles": "OO + O[Si](F)(F)C[SiH3] >> O + O[Si](F)(F)OC[SiH3]", "free_energy_at_25_C_kJ_per_mol": {"ωB97M-V": -296.0, "PBE0-D3(BJ)": -288.9, "r²SCAN-D4": -293.0, "LC-ωPBE-D3(BJ)": -292.7, "CCSD(T)": -306.1, "ωB97M-V in C-PCM": -298.4}, "energy_without_thermal_terms_by_ωB97M-V_kJ_per_mol": -311.8}, "other_saddles_or_held_points": {"about": "These are the structures' own B3LYP-D4 energies, with no thermal terms, above the reactants' complex. None is on the paths above.", "list": [{"between": ["intermediate 1", "an adduct"], "is_a_saddle": true, "energy_kJ_per_mol": 75.6, "changing_bonds_ang": ["Si–O 1.91", "O–H 1.47", "O–H 1.24", "O–H 1.05", "O–H 1.18"]}, {"between": ["the products' complex", "an adduct"], "is_a_saddle": true, "energy_kJ_per_mol": 113.7, "changing_bonds_ang": ["Si–C 2.01", "C–O 2.25", "O–O 1.68"]}]}, "starts_in_the_search": 7447, "series": ["Si–CH₂SiH₃, with OH or F on the centre, in which what changes is the number of F groups on the centre", "Si(OH)F₂–CH₂SiH₃ with each etchant"], "structures_ang": {"the separate cluster": ["O -2.133 -0.373 -1.530", "Si -1.218 0.187 -0.316", "F -1.182 1.797 -0.374", "F -1.950 -0.107 1.090", "C 0.461 -0.518 -0.341", "Si 1.703 0.136 0.915", "H -3.053 -0.086 -1.651", "H 0.880 -0.361 -1.351", "H 0.367 -1.610 -0.201", "H 1.187 -0.039 2.296", "H 1.958 1.580 0.682", "H 2.980 -0.606 0.781"], "the reactants' complex": ["O -1.961 -0.609 0.218", "Si -1.708 0.506 -0.912", "F -3.079 1.357 -1.008", "F -1.612 -0.191 -2.365", "C -0.326 1.676 -0.636", "Si 0.302 2.661 -2.107", "O 1.295 -1.120 -1.445", "O 1.197 -2.557 -1.333", "F -0.732 -2.721 0.355", "O 2.492 -0.514 0.893", "O 0.646 -1.776 2.429", "O -1.343 0.178 2.865", "H -1.444 -1.512 0.253", "H -0.655 2.389 0.141", "H 0.523 1.114 -0.214", "H -0.808 3.410 -2.751", "H 1.330 3.636 -1.662", "H 0.911 1.762 -3.119", "H 0.423 -2.670 -0.703", "H -1.651 -0.024 1.954", "H 1.865 -0.971 1.517", "H 1.793 -0.870 -0.618", "H 0.149 -2.214 1.693", "H 0.031 -1.068 2.723", "H -0.985 1.077 2.809", "H 3.346 -0.952 1.025"], "saddle 1": ["O -1.622 0.021 -0.580", "Si -0.583 1.283 -0.681", "F -1.648 2.371 -1.307", "F -0.340 2.058 0.721", "C 0.806 1.338 -1.890", "Si 1.654 -0.260 -2.394", "O -0.184 -0.425 2.865", "O -1.220 -1.425 2.758", "F 0.833 -0.193 0.445", "O -3.215 0.071 1.728", "O -0.549 -2.421 0.172", "O 3.075 1.016 1.131", "H -1.276 -0.880 -0.362", "H 0.426 1.833 -2.799", "H 1.581 2.005 -1.473", "H 0.731 -1.423 -2.366", "H 2.132 -0.122 -3.798", "H 2.840 -0.562 -1.559", "H 0.183 -0.358 1.938", "H -2.011 -0.892 2.462", "H -4.060 -0.392 1.624", "H -2.821 0.099 0.828", "H 0.230 -1.822 0.211", "H -0.886 -2.367 1.090", "H 2.245 0.554 0.851", "H 3.681 0.895 0.385"], "intermediate 1": ["O 0.605 -0.221 0.802", "Si -0.305 -1.108 -0.287", "F -0.005 -0.883 -1.907", "F -1.454 0.235 -0.418", "C -1.665 -2.272 0.249", "Si -1.929 -2.298 2.100", "O -1.121 2.420 -1.896", "O 0.092 2.966 -1.341", "F 0.899 -2.324 -0.272", "O 1.862 1.257 -2.366", "O 3.103 0.503 -0.029", "O -0.080 2.384 1.358", "H 2.253 0.154 0.340", "H -1.432 -3.303 -0.062", "H -2.624 -1.983 -0.211", "H -2.285 -0.949 2.615", "H -3.031 -3.226 2.474", "H -0.704 -2.748 2.813", "H -1.275 1.613 -1.342", "H 0.017 2.689 0.425", "H 1.269 0.493 -2.484", "H 0.804 2.377 -1.741", "H 3.682 -0.270 -0.107", "H 2.412 1.004 -1.583", "H 0.647 2.810 1.838", "H 0.269 0.678 1.032"], "saddle 2": ["O -2.112 -0.818 -0.067", "Si -0.545 -1.743 -0.142", "F 0.852 -2.749 -0.353", "F -1.193 -2.934 0.915", "C 0.211 -0.651 1.250", "Si 1.953 -1.045 1.752", "O 0.204 -0.539 -1.367", "O 0.139 -0.887 -2.782", "F -1.252 -2.587 -1.509", "O -2.232 1.645 0.049", "O 1.679 3.002 0.414", "O -0.217 1.978 -1.231", "H -2.758 -1.153 -0.705", "H -0.430 -0.740 2.144", "H 0.188 0.415 0.970", "H 2.427 -0.140 2.846", "H 2.116 -2.426 2.285", "H 2.932 -0.869 0.644", "H 0.001 0.980 -1.323", "H -0.480 -1.648 -2.756", "H -2.223 0.565 0.009", "H -3.016 1.947 -0.437", "H 2.145 3.768 0.041", "H 2.378 2.352 0.586", "H -1.257 1.909 -0.582", "H 0.491 2.364 -0.651"], "intermediate 2": ["O -1.237 -0.989 -0.679", "Si -0.553 0.854 -1.083", "F 0.023 2.348 -1.666", "F -0.408 0.196 -2.666", "C -0.687 1.333 0.765", "Si -0.464 3.142 1.132", "O 1.138 0.244 -0.725", "O 1.916 -0.330 -1.820", "F -2.166 1.266 -1.426", "O -0.978 -1.840 1.875", "O 0.570 -2.792 -1.629", "O 1.661 -1.457 1.306", "H 1.331 -0.160 -2.589", "H -1.684 1.038 1.134", "H 0.041 0.790 1.388", "H -1.409 4.010 0.378", "H 0.917 3.617 0.849", "H -0.708 3.431 2.578", "H 0.007 -1.765 1.792", "H 1.267 -2.103 -1.690", "H -0.656 -1.689 -1.082", "H -1.253 -1.230 0.287", "H 2.165 -0.958 1.966", "H 0.834 -3.352 -0.883", "H -1.158 -2.792 1.920", "H 1.491 -0.811 0.568"], "saddle 3": ["O 2.305 -0.206 -1.040", "Si 1.525 0.180 0.482", "F 2.841 0.891 1.260", "F 2.053 -1.370 1.078", "C 0.248 0.437 2.017", "Si -1.566 0.033 2.088", "O -0.033 -0.491 -0.009", "O 0.024 -1.188 -1.568", "F 1.126 1.774 -0.166", "O -1.416 0.502 -2.843", "O -1.231 2.569 -1.120", "O 0.864 -3.617 0.108", "H 0.992 -0.912 -1.697", "H 0.352 1.520 2.196", "H 0.749 -0.130 2.818", "H -2.372 0.775 1.082", "H -2.121 0.438 3.418", "H -1.855 -1.420 1.962", "H -2.337 0.203 -2.911", "H -1.886 2.444 -0.416", "H 2.477 0.584 -1.572", "H -0.559 -0.526 -2.100", "H 0.332 -3.240 -0.610", "H -0.376 2.286 -0.717", "H -1.434 1.293 -2.239", "H 1.296 -2.827 0.499"], "the products' complex": ["O -0.371 1.642 -1.710", "Si 1.076 0.975 -2.254", "F 0.209 0.184 -3.478", "F 1.934 1.780 -3.406", "C -0.110 0.237 1.965", "Si -1.900 0.182 2.578", "O 0.440 -1.068 1.724", "O 1.641 -0.493 -1.707", "F 1.947 1.836 -1.051", "O -2.425 -0.172 -1.469", "O 2.939 -0.701 0.721", "O -0.471 -1.990 -0.655", "H -0.268 2.196 -0.923", "H -0.036 0.867 1.059", "H 0.515 0.720 2.734", "H -2.779 -0.457 1.565", "H -2.381 1.567 2.830", "H -1.987 -0.601 3.838", "H 0.029 -1.445 0.901", "H 2.196 -0.472 -0.891", "H -2.993 0.090 -0.728", "H -1.754 0.548 -1.547", "H 2.075 -0.889 1.170", "H 3.435 -1.532 0.772", "H -1.244 -1.434 -0.911", "H 0.283 -1.569 -1.127"], "saddle 4": ["O -1.094 -0.988 0.490", "Si 0.260 -1.197 -0.387", "F 0.440 -2.823 -0.047", "F 0.012 -1.426 -1.977", "C 1.933 -0.613 0.134", "Si 3.275 -0.719 -1.173", "O 0.087 0.940 -1.066", "O -1.080 1.370 -1.786", "F 0.697 2.813 0.324", "O -1.294 3.176 1.893", "O -2.549 1.289 0.473", "O -1.657 -4.469 0.861", "H -1.591 -0.134 0.512", "H 2.248 -1.247 0.981", "H 1.901 0.425 0.499", "H 4.589 -0.340 -0.591", "H 2.991 0.190 -2.311", "H 3.387 -2.104 -1.702", "H -2.365 -3.862 1.124", "H -1.772 1.397 -1.074", "H -0.485 3.102 1.301", "H -1.630 4.075 1.760", "H -3.508 1.238 0.603", "H -2.208 2.024 1.056", "H 0.354 1.766 -0.448", "H -0.942 -3.882 0.552"], "intermediate 3": ["O -0.318 1.731 0.572", "Si 0.115 1.563 -1.054", "F 1.241 2.634 -1.617", "F -1.106 2.699 -1.448", "C -0.647 0.234 -2.137", "Si -2.046 -0.687 -1.307", "O 2.470 0.880 0.229", "O 1.438 0.388 -0.667", "F -2.161 2.956 1.576", "O 0.952 0.132 2.363", "O 0.323 -2.454 1.937", "O 1.489 -2.291 -0.514", "H 0.110 1.150 1.247", "H -1.062 0.704 -3.044", "H 0.095 -0.514 -2.456", "H -2.610 -1.729 -2.208", "H -3.156 0.231 -0.937", "H -1.594 -1.369 -0.067", "H -1.407 2.463 1.132", "H 0.744 -2.479 1.038", "H 1.032 0.357 3.302", "H 2.125 0.592 1.108", "H -0.629 -2.515 1.762", "H 0.692 -0.828 2.312", "H 2.424 -2.545 -0.512", "H 1.486 -1.301 -0.610"], "saddle 5": ["O 0.396 1.373 0.326", "Si 1.419 0.162 0.764", "F 2.849 0.717 1.341", "F 0.815 -0.070 2.317", "C 2.218 -0.083 -1.116", "Si 1.204 -0.815 -2.491", "O 1.187 -1.427 0.293", "O 0.335 -2.503 1.389", "F -1.823 -2.391 0.465", "O 0.020 2.736 -2.030", "O -3.247 -0.182 0.944", "O -1.752 1.912 1.812", "H -0.356 1.597 0.944", "H 2.343 1.008 -1.249", "H 3.208 -0.549 -1.033", "H 1.387 -2.288 -2.567", "H -0.244 -0.531 -2.320", "H 1.601 -0.257 -3.816", "H -2.322 1.138 1.566", "H -0.794 -2.437 0.912", "H -0.647 2.229 -2.518", "H 0.156 2.226 -1.197", "H -2.722 -1.004 0.787", "H -3.970 -0.451 1.531", "H -1.599 1.823 2.764", "H 0.340 -1.933 2.183"]}, "run_times": ["search by a learned potential (OrbMol-v2) plus a model of solvation (26 atoms): 716 s on 32 vCPUs (AMD EPYC).", "convergence of saddles, with the descents to their ends, by B3LYP-D4 in C-PCM water, in PySCF, 7 runs (26 atoms): 501 to 1,006 s each on 8 vCPUs (AMD EPYC, Intel Xeon).", "relaxation of the lowest candidates by B3LYP-D4 in C-PCM water, in PySCF, 5 runs (26 atoms): 325 to 749 s each on 8 vCPUs (AMD EPYC, Intel Xeon).", "vibrations by B3LYP-D4 in C-PCM water, in PySCF, 11 runs (13 to 26 atoms): 111 to 1,355 s each on 16 vCPUs (AMD EPYC, Intel Xeon).", "def2-TZVPD single points in PySCF, in four functionals in SMD water, and in ωB97M-V also in C-PCM and a vacuum, 16 runs (3 to 26 atoms): 18 to 1,619 s each on 4 vCPUs (AMD EPYC, Intel Xeon).", "search by a learned potential (OrbMol-v2) plus a model of solvation, 3 runs (12 to 14 atoms): 79 to 355 s each on 16 vCPUs (AMD EPYC).", "relaxation of the lowest candidates by B3LYP-D4 in C-PCM water, in PySCF, 5 runs (3 to 14 atoms): 17 to 162 s each on 4 vCPUs (AMD EPYC).", "vibrations by B3LYP-D4 in C-PCM water, in PySCF, 4 runs (3 to 14 atoms): 7 to 247 s each on 4 vCPUs (AMD EPYC).", "search by a learned potential (OrbMol-v2) plus a model of solvation, 2 runs (3 to 4 atoms): 10 to 60 s each on 4 vCPUs (AMD EPYC)."]}